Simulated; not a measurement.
{"formula": "Ga2SnGeS6", "space_group": "Fdd2", "property": "large polarons", "method": {"name": "r²SCAN+rVV10, by Fröhlich's model and Feynman's solution of it, from the band masses, the Born charges and the vibrations at Γ, with the response to a field in r²SCAN", "program": "dft", "known_error": "In our tests on six simple semiconductors and halides, the electrons' coupling lay within 20% of the value that follows from measurements in five (listed by Devreese, arXiv:cond-mat/0004497) and was half of it in CuCl (whose measured phonon we took from memory), and holes, edges of d or f bands and compounds of Pb, Bi or Po weren't tested."}, "notes": ["Spin–orbit coupling is left out. Where an edge is made of the levels of Sn, other than s levels, it can change that carrier's mass severalfold, and the other values change with the mass.", "Masses are in electron masses, at the polar phonons' energy from each band edge, and α is the Fröhlich coupling. The model leaves out short-range forces, which can trap a carrier whatever its α.", "The remaining notes are on the crystal's structure and ground state.", "The gap in r²SCAN+rVV10 is typically 20 to 30% too narrow, by our tests."], "caution": "Some of these results are doubtful; see the notes after them.", "structure": {"cell": {"a": 7.167, "b": 45.27, "c": 11.646}, "sites": [["Ga", "16b", 0.0075, 0.1844, 0], ["Ga", "16b", 0.0268, 0.1336, 0.2306], ["Sn", "16b", 0.04, 0.3256, 0.0976], ["Ge", "8a", 0, 0, 0.3129], ["Ge", "8a", 0, 0, 0.8022], ["S", "16b", -0.0021, 0.0397, 0.2031], ["S", "16b", 0.0135, 0.3695, 0.924], ["S", "16b", -0.0049, 0.1441, 0.8933], ["S", "16b", 0.0074, 0.2544, 0.1773], ["S", "16b", 0.0172, 0.0392, 0.6861], ["S", "16b", 0.0923, 0.1809, 0.1857]], "relaxed_in": "r²SCAN+rVV10", "starting_structure": "a calculated one from the Materials Project"}, "values": {"electron_frohlich_coupling": null, "electron_polaron_binding_meV": null, "electron_polaron_mass_m_e": null, "hole_frohlich_coupling": null, "hole_polaron_binding_meV": null, "hole_polaron_mass_m_e": null, "mean_longitudinal_polar_phonon_meV": null}, "ground_state": {"method": "r²SCAN+rVV10", "program": "dft", "energy_above_hull_meV_per_atom": 48, "magnetic_order": "none"}, "notes_on_the_results": {"notes": ["A polar vibration is so soft that the coupling depends on small errors in the forces. The lowest polar one lies at 18 cm⁻¹, and its kinetic energy is 68% Sn, 15% S and 13% Ga. Adding (2.5 meV)² to the square of each vibration's energy changes the coupling by more than our limit of 8%.", "ε∞ is 6.16 and ε₀ is too large to be sure of, and 1/ε∞ − 1/ε₀, as a mean over directions, is 0.126. The longitudinal polar modes that screen most lie between 5 and 50 meV. One mean stands for them only roughly. Of all this, only ε∞ counts as a value.", "Electrons, at Γ: the conductivity mass is 0.59, and α uses ⟨√m⟩² = 1.3, over 2 bands. Summed over the polar modes, α is 4.72, and with a mean phonon of 16 meV the length √(ħ/2mω) is 13.7 Å. The polaron is bound by 79.8 meV, and its mass is 37. With the band's anisotropy, the coupling is taken to add to the polaron's mass as α = 8.99 would in a round band. The bands' mixing, which is left out, would make the polaron heavier. By direction and band, the masses run from about 0.18 to 14 or more, so one mass stands for them only roughly. The polaron's mass is unsure, since at so strong a coupling it rises steeply with any error in α, and the carrier may trap itself. None of these numbers for the electrons counts as a value, since they rest on that soft vibration.", "Holes, at Γ: the conductivity mass is 0.94, and α uses ⟨√m⟩² = 1.9. Summed over the polar modes, α is 5.72, and with a mean phonon of 16 meV the length √(ħ/2mω) is 11.2 Å. The polaron is bound by 101 meV, and its mass is 6.9. By direction and band, the masses run from about 0.46 to 4.7 or more, so one mass stands for them only roughly. The polaron's binding and mass are unsure, since so strongly coupled a carrier may well trap itself and hop, which a large polaron's model doesn't describe. None of these numbers for the holes counts as a value, since they rest on that soft vibration, and since in some directions their band turns back short of the energy at which its mass is fitted, which can make the conductivity mass several times too light.", "The lowest vibration at Γ, at 18 cm⁻¹, is too near zero to tell whether the crystal would distort.", "In this method a strain lowers the structure's energy, so it is mechanically unstable, and these values are for it undistorted."]}, "run_times": {"this_property": ["r²SCAN+rVV10 finite-difference Γ-point phonons with their ground state (40 atoms, 21 k-points): 13 min on 16 vCPUs (Intel Xeon 6975P-C).", "r²SCAN DFPT permittivity and Born charges with their ground state (40 atoms, 21 k-points, further k-points of its own for the field's response): 5.2 min on 16 vCPUs (Intel Xeon).", "r²SCAN+rVV10 single point with band energies (40 atoms, 15 k-points, bands at 56 k-points): 78 s on 16 vCPUs (Intel Xeon).", "Together these used 5.3 vCPU-hours."]}}